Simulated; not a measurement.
{"step": "Ru(EtCp)2* → Ru(cyclo[C(CHCH3)CHCHCHCH])(EtCp)* + H*", "covered_by": "CH3*, 10 in the cell, or 6.2 a nm²", "abbreviations": {"EtCp": "ethylcyclopentadienyl, C7H9"}, "face": "RuAl(100)", "about": "Part of a network of reactions for the thermal atomic layer deposition of RuAl on itself. The slab was cut from the crystal at rev-vdW-DF2's lattice (a = 2.993 Å), and is 8.8 Å thick, with its lowest 57% of atoms held and Al outermost. In rev-vdW-DF2 it had the lowest surface energy of 8 endings of 5 low-index faces that aren't polar, each in its smallest cell, at chemical potentials midway between those of the film's equilibria with its two neighbouring solids. In rev-vdW-DF2's tests of this slab with Cl, CO and an adatom, a finer k-mesh than the energies' moved an energy of adsorption by up to 0.02 eV (0.9%), a wider cell (where the site was the same) by 0.02 eV (0.9%), and more held layers by 0.02 eV (1.2%), where the percentages are of those energies' mean size.", "method": "Plane-wave PAW DFT in our DFT code. rev-vdW-DF2 made the structures and vibrations, from starts that learned potentials proposed, and r²SCAN+rVV10, optB88-vdW and RPBE are single points on those structures. optB88-vdW is close kin to rev-vdW-DF2, so their agreement shows little. RPBE has no dispersion, so it binds large fragments too weakly, to the slab and to each other. A star marks what is adsorbed. Energies are electronic, with no zero-point energy unless they say so. PET-MAD ran with D3 dispersion. The slab is Al72Ru54, with its lowest 72 atoms held, in a cell of 1.61 nm² by 32.5 Å, with a dipole correction. Its k-mesh is 2×2 shifted for structures and 3×3 for energies, which are extrapolated from a Gaussian smearing of 0.2 eV. Each energy had a search for lower electronic states. rev-vdW-DF2's also tested for a magnet, and the other methods have spin only where it found one. In a bond or a structure the slab's atoms are marked (s) and the layer's (l), and z is from the slab's highest atom under the layer alone. Atoms count as bonded within 1.22 times the sum of their covalent radii plus 0.1 Å, and hollows of different stacking aren't told apart. Wavenumbers are with the slab held still, so by the reduced mass the stretch of a bond to one of its atoms is too low, by up to about half where that atom is much the lighter. The layer is held still too, so the stretch of a heavy atom's bond to one of its light atoms can be several times too low. The layer's copies are spectators, and whatever the equation names is added to them. Every structure has that same count, which stay whole on the slab but are arranged anew, and its energy is taken against the layer alone, as its own search arranged it, which needn't be the lowest way. What is added can squeeze the spectators into the rest of a small cell, which can cost more than on a wide face at this coverage. Only a metal atom that is added, bare or in a complex, may bond to spectators, and not if one of its ligands is their like. Any other bond to one counts as another species, and so as another step. Whether such a layer would form, or last at a process's temperature, isn't tested here. Each reactant and product is at its lowest found, in a cell of its own with the whole layer. But Ru(EtCp)2* was sought by landing the free molecule, so a lower form may lie behind a barrier. A path may pass through such a form, and the values still count from the given one.", "the_layer_alone_in_rev-vdW-DF2": {"copies_by_their_bonds": {"C to 1 Al": 10}}, "search": "The learned potential PET-MAD began 18 scans and 40 guesses with the bonds half made, tried tops in 112 further arrangements of the spectators, and refined the lowest. DFT tried 3 of its lowest paths, and a lower one may exist. Moves between sites, of the spectators too, are taken to be faster than the step.", "known_errors": ["Against 15 barriers of small molecules on Ru, Rh, Ir and NiAl, derived from measurements (three are those of functionals that match molecular beams, one of them RPBE), the mean absolute error was 0.41 eV (46% of the mean size) in rev-vdW-DF2, 0.50 (55%) in r²SCAN+rVV10, 0.35 (39%) in optB88-vdW and 0.16 (18%) in RPBE. On average rev-vdW-DF2 put the 7 from the gas 0.56 eV (77%) too low, the 5 splittings on the surface 0.29 eV (31%) too low and the 3 recombinations 0.28 eV (22%) too high. In rev-vdW-DF2, 29 differences between them of over 0.2 eV (0.87 on average) were 58% off, and 86% had the right sign. So rev-vdW-DF2 missed our pass mark (0.2 eV and 25%, with differences under 50% off and 85% right in sign). RPBE met it. Trends between faces are barely tested. No measured case had a halogen, a precursor or a large ligand, or was on Mo or a silicide.", "In all 26 whole reactions that were checked against tabulated enthalpies (of metal halides, carbonyls and RuO₄), all four methods put the way from the gaseous precursor to the film too far uphill, by a mean 1.6 to 1.9 eV a molecule (47% to 57% of the mean size). Their spread doesn't show this error, and how it's shared among the steps is unknown.", "That check is of clean faces. Among spectators only two values were checked, water's binding among O on Ru and CO's barrier to burning among O on Rh (with 0.44 of a layer, against the measured 0.5), and the mean absolute error was 0.18 eV (20% of the mean size) in rev-vdW-DF2, 0.33 (37%) in r²SCAN+rVV10, 0.18 (21%) in optB88-vdW and 0.27 (30%) in RPBE. These are too few for a pass.", "A lower arrangement may exist. A fragment that is no step's reactant has seldom had such a start.", "Of 161 random states and tops on covered faces, a search twice as long from another seed found one lower by over 0.1 eV for 29 (18%), by 1.12 eV at most, and only a higher one for 25. It found one for 1 of the 2 that had none.", "In 14 random cases with no spin in the narrower cells, VASP's r²SCAN+rVV10 gave the saddles' heights over their two ends within 0.008 eV of this program's on average (1.0% of their mean size), and 0.04 eV at worst."], "outcome": "The top is a saddle that was converged on DFT's forces, with a negative curvature along its mode. DFT relaxations from its two sides gave the structures before and after it. Those could stop at 0.05 eV/Å, so either may be a shelf and no true minimum.", "top_above_the_reactants_eV": {"covered": {"rev-vdW-DF2": 1.74, "r²SCAN+rVV10": 1.89, "optB88-vdW": 1.66, "RPBE": 1.68, "range": "0.23 eV, 13% of their mean size (0.23 eV without RPBE)"}, "clean": {"rev-vdW-DF2": 1.18, "r²SCAN+rVV10": 1.23, "optB88-vdW": 1.27, "RPBE": 1.53}}, "top_above_the_free_molecule_eV": {"covered": {"rev-vdW-DF2": 0.96, "r²SCAN+rVV10": 0.91, "optB88-vdW": 0.65, "RPBE": 2.96, "range": "2.31 eV, 169% of their mean size (0.31 eV without RPBE)", "signs": "agree"}, "clean": {"rev-vdW-DF2": 0.44, "r²SCAN+rVV10": 0.44, "optB88-vdW": 0.39, "RPBE": 1.82}}, "rise_of_the_top_from_the_clean_face_eV": {"rev-vdW-DF2": 0.52, "r²SCAN+rVV10": 0.47, "optB88-vdW": 0.26, "RPBE": 1.13, "range": "0.87 eV, 146% of their mean size (0.26 eV without RPBE)", "signs": "agree"}, "rates": {"about": "By transition-state theory, at kT/h over the highest in free energy of the top and the two sides, with no tunnelling, diffusion or count of equivalent paths. Where two fragments meet, a constant is per site, and is to be multiplied by both coverages. The adsorbate's atoms vibrate harmonically on a rigid slab, with imaginary modes and those under 50 cm⁻¹ raised to that, which understates the entropy of what is loosely bound. They leave out the layer's own vibrations and the entropy of its arrangements. The products apart have no energy here, so no rise to them is counted.", "°C": [200, 300, 400], "forward": {"rev-vdW-DF2_zero_point_change_to_the_top_eV": -0.17, "rev-vdW-DF2_prefactor_over_the_top_at_300_°C_per_s": "6.7e+12", "log10_rate_constant_per_s": {"rev-vdW-DF2": [-3.9, -0.9, 1.2], "r²SCAN+rVV10": [-5.5, -2.2, 0.1], "optB88-vdW": [-3.1, -0.3, 1.8], "RPBE": [-3.3, -0.4, 1.6], "range": [2.4, 1.9, 1.7], "range_without_RPBE": [2.4, 1.9, 1.7]}}, "from_the_gas": {"about": "Of an ideal gas that is trapped at every collision, and then either leaves or takes this step, on 15 sites a nm². It assumes a free way to where the path begins, which may be a ready hole in the layer, so the real chance may be orders of magnitude lower.", "collisions_per_site_and_s_at_10_Pa": [4800.0, 4300.0, 4000.0], "log10_chance_per_collision_if_the_way_in_is_free": {"rev-vdW-DF2": [-14.7, -12.9, -11.6], "r²SCAN+rVV10": [-14.2, -12.5, -11.3], "optB88-vdW": [-11.4, -10.2, -9.3], "RPBE": [-35.9, -30.5, -26.6], "range": [24.5, 20.3, 17.3], "range_without_RPBE": [3.3, 2.7, 2.3]}}}, "in_rev-vdW-DF2": {"apart": {"Ru(EtCp)2*": "C to 1 Al"}, "along_the_path": {"before": {"eV_against_the_top_on_the_structures_mesh": -1.73, "parting_C22–H24_Å": 1.11, "bonded": "C to 1 Al"}, "top": {"eV_against_the_top_on_the_structures_mesh": 0.0, "parting_C22–H24_Å": 2.48, "bonded": "H to 1 Al"}, "after": {"eV_against_the_top_on_the_structures_mesh": -0.08, "parting_C22–H24_Å": 3.4, "bonded": "H to 1 Al"}}, "at_the_top": {"bonds_to_the_slab_Å": {"H24–Al(s)": [1.63]}, "own_bonds_Å": {"C2–C6": 1.53, "Ru1–C9": 2.21, "C6–C9": 1.5, "Ru1–C10": 2.2, "C9–C10": 1.43, "Ru1–C12": 2.19, "C10–C12": 1.44, "Ru1–C14": 2.18, "C12–C14": 1.43, "Ru1–C16": 2.17, "C9–C16": 1.44, "C14–C16": 1.44, "C18–C22": 1.48, "Ru1–C25": 2.23, "C22–C25": 1.4, "Ru1–C26": 2.18, "C25–C26": 1.45, "Ru1–C28": 2.18, "C26–C28": 1.43, "Ru1–C30": 2.19, "C28–C30": 1.44, "Ru1–C32": 2.19, "C25–C32": 1.45, "C30–C32": 1.42}, "bader_charge_e": -0.34, "bader_charges_e": {"Ru1": 0.64, "C2": 0.04, "C6": 0.08, "C9": -0.08, "C10": -0.11, "C12": -0.1, "C14": -0.09, "C16": -0.11, "C18": 0.03, "C22": 0.01, "C25": -0.06, "C26": -0.14, "C28": -0.21, "C30": -0.11, "C32": -0.13}, "work_function_eV": {"the_layer_alone": 5.01, "with_it": 3.88}, "moment_of_the_cell_μB": 0.43, "wavenumbers_cm-1": "38i 29 33 42 49 63 75 81 85 119 142 152 174 196 220 228 271 332 372 383 389 407 427 439 484 517 555 576 590 594 616 631 645 748 766 788 804 809 816 820 823 842 850 874 883 886 895 967 969 974 1005 1013 1032 1034 1042 1043 1047 1057 1106 1186 1193 1214 1251 1253 1303 1311 1338 1345 1351 1359 1369 1371 1379 1389 1402 1421 1425 1444 1451 1461 1526 1616 2908 2910 2951 2952 2960 3015 3026 3032 3069 3091 3124 3127 3137 3140 3143 3148 3197", "to_the_nearest_spectators_Å": ["H27–H(l) 1.88", "H27–H(l) 2.18", "H33–H(l) 2.20"], "structure_Å": "Ru1 0.00 0.00 4.58; C2 3.37 1.15 5.83; H3 3.33 0.54 4.91; H4 4.39 1.08 6.23; H5 3.20 2.19 5.54; C6 2.35 0.67 6.86; H7 2.55 -0.38 7.13; H8 2.47 1.25 7.79; C9 0.92 0.78 6.43; C10 -0.14 -0.12 6.77; H11 -0.02 -1.04 7.33; C12 -1.38 0.39 6.23; H13 -2.36 -0.07 6.33; C14 -1.09 1.62 5.56; H15 -1.80 2.25 5.03; C16 0.32 1.85 5.67; H17 0.86 2.70 5.23; C18 0.50 -4.02 4.62; H19 0.15 -4.12 5.66; H20 0.41 -5.03 4.17; H21 1.55 -3.73 4.62; C22 -0.37 -3.07 3.89; H23 -1.43 -3.31 3.81; H24 0.02 -3.62 1.50; C25 0.04 -1.85 3.34; C26 -0.86 -0.87 2.77; H27 -1.93 -1.02 2.64; C28 -0.11 0.29 2.42; H29 -0.52 1.24 2.06; C30 1.27 0.06 2.80; H31 2.08 0.76 2.66; C32 1.36 -1.24 3.38; H33 2.27 -1.70 3.75; Al(s) 0.06 -3.60 -0.13; H(l) -3.27 0.29 2.39; H(l) -3.29 -2.67 2.23; H(l) 3.36 -2.86 2.24"}}, "notes": ["Ru(EtCp)2* is bound differently on the clean face (no bond to the slab), so the two faces' values are of unlike states.", "In RPBE the reactant lies above the free molecule at this structure, so barriers and rates from that state mean little there."], "run_times": ["a search for a fragment's layers with the learned potential PET-MAD (214 atoms): 13,337 s on 16 vCPUs (Intel Xeon).", "anneals by molecular dynamics, and relaxations with a learned potential, and not DFT (166 atoms): 128 s on one shared H100.", "relaxations with a learned potential, and not DFT (166 atoms): 1 s on one shared H100.", "rev-vdW-DF2 relaxation of a slab in our DFT code, 4 runs (166 atoms): 156 to 810 s each on 16 vCPUs (AMD EPYC, Intel Xeon).", "rev-vdW-DF2 single point on a slab in our DFT code, with a search for lower electronic states, 3 runs (166 atoms): 58 to 424 s each on 16 vCPUs (AMD EPYC).", "a search for a fragment's poses with the learned potential PET-MAD (159 atoms): 1,028 s on 16 vCPUs (AMD EPYC).", "a search for a step's saddles with the learned potential PET-MAD, 2 runs (159 to 199 atoms): 1,246 to 4,368 s each on 16 vCPUs (AMD EPYC, Intel Xeon).", "a search for a fragment's poses among spectators with the learned potential PET-MAD (199 atoms): 1,421 s on 16 vCPUs (AMD EPYC).", "rev-vdW-DF2 search for a saddle and its ends in our DFT code, with the learned potential PET-MAD choosing the steps (199 atoms): 10,013 s on 16 vCPUs (Intel Xeon).", "r²SCAN+rVV10 single point on a slab in our DFT code, with a search for lower electronic states (166 atoms): 361 s on 16 vCPUs (Intel Xeon).", "optB88-vdW single point on a slab in our DFT code, with a search for lower electronic states (166 atoms): 110 s on 16 vCPUs (AMD EPYC).", "RPBE single point on a slab in our DFT code, with a search for lower electronic states (166 atoms): 91 s on 16 vCPUs (AMD EPYC).", "a run of our DFT code that needed more memory (199 atoms): 388 s on 16 vCPUs (AMD EPYC).", "rev-vdW-DF2 single point on a slab in our DFT code, with a search for lower electronic states (199 atoms): 552 s on 32 vCPUs (AMD EPYC).", "r²SCAN+rVV10 single point on a slab in our DFT code, with a search for lower electronic states (199 atoms): 271 s on 32 vCPUs (AMD EPYC).", "optB88-vdW single point on a slab in our DFT code, with a search for lower electronic states (199 atoms): 304 s on 32 vCPUs (AMD EPYC).", "RPBE single point on a slab in our DFT code, with a search for lower electronic states (199 atoms): 260 s on 32 vCPUs (Intel Xeon).", "rev-vdW-DF2 force constants of an adsorbate by finite differences in our DFT code, 6 runs (199 atoms): 1,531 to 4,178 s each on 16 vCPUs (AMD EPYC, Intel Xeon)."]}